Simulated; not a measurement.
{"pair": "Fe–Te", "atomic_numbers": [26, 52], "series": ["Short-range repulsion between Fe and another atom", "Short-range repulsion between Te and another atom"], "about": "The energy of two neutral atoms as they're pushed together, over that of the separate atoms in the same method. It sets how an ion scatters and slows in plasma etching, sputtering and implantation. Each value is that of the lowest electronic state found with the nuclei at rest. A real collision can be too fast to stay in that state, and can eject electrons, and in a solid the neighbours change the last few eV.", "method": "All-electron calculations in PySCF, spin-unrestricted, with scalar relativity (spin-free X2C), Gaussian nuclei, density fitting and no spin–orbit coupling. The basis is Dyall's uncontracted all-electron triple-zeta one, to which we added even-tempered diffuse functions, and d and f functions in its gaps. It has no counterpoise correction. Of the functionals, r²SCAN is the main one, and only ωB97M-V has a term for dispersion.", "search": "At each distance r²SCAN searched the spins and the numbers of filled σ, π, δ and φ orbitals, in the like double-zeta basis, with real orbitals and the symmetry C2v. It moved one electron at a time, tried the neighbouring distances' configurations and orbitals, and tried opposite spins on the two atoms. The other methods ranked up to twelve of its configurations within 2 eV of its lowest, in that basis. Its own lowest few and each of theirs were then run in the triple-zeta basis, where each method gives its lowest. They all start from r²SCAN's orbitals, so they can miss a state that it puts higher or lacks, as where Hartree–Fock would part the two spins further, or slide into another of the same symmetry. No solution's stability was tested, so one may be a saddle point, and too high. For each free atom, up to eight within 2 eV were run in every method. A d-block atom was also run from every high-spin filling of its s and d orbitals, and of their hybrids. Under about 100 eV, Hartree–Fock then made a like search of its own for the pair, and gives the lower of its two results. MP2 and CCSD(T) weren't run on that search's states.", "correlated_methods": "CCSD(T) is unrestricted MP2 in the triple-zeta basis, plus the difference between CCSD(T) and MP2 in the double-zeta one, without its highest empty orbitals. For the pair it's the lowest over the configurations that are lowest in r²SCAN, ωB97M-V or MP2. A run with an amplitude over 0.6 has broken down, and isn't counted, for the pair or for an atom. CCSD(T) also needs the same Hartree–Fock determinant in both bases. So under 100 eV it isn't given where a jump in the difference between their MP2 correlation energies suggests otherwise, as at about 0.2% of points. MP2 and CCSD(T) correlate the outer 40 of the 78 electrons, and are given only at distances where a gap still lies between those and the rest. In MP2 tests of four heavy pairs that freeze shallow shells, that raised the repulsion by up to 4% at 20 to 110 eV, and by up to 16% at a few eV.", "formulas": "ZBL, Kr–C and Molière aren't calculations of this pair. They're the general screened Coulomb formulas that simulators of sputtering and implantation use, with the last two on Firsov's screening length, as in SDTrimSP's manual (Mutzke et al., report IPP 2019-02).", "numerical_checks": "A sample of 89 pairs was searched again, about twice as widely. Atoms with open d shells are the hardest to search, and there is one such atom in 39 of those pairs, and two in 14. Of the sample's 1845 distances, the second search was over 0.05 eV lower at 5 (at worst by 0.08 eV, for Mg–La at 2.2 Å, or 4% of its energy of 2.11 eV), and the first at 4 (at worst by 0.12 eV, for Br–Zr at 2 Å, or 7.1% of its energy of -1.67 eV). At 24 test geometries of 12 pairs, a much finer grid, exact integrals on the same density, and dropping fewer nearly dependent functions each moved r²SCAN's repulsion by at most 0.004 eV, and at most 0.7%.", "lab_check": "This sort of pair hasn't been checked against measurements, which we have only for pairs of noble gases. Pairs of noble gases missed our check against 26 curves of 14 pairs, which were fitted to the scattering of fast beams between 1954 and 1974, and mostly come from one review (Leonas, Sov. Phys. Usp. 15, 266 (1973)). At the middles of those curves, from 0.4 to 78 eV, r²SCAN's closest approach is off by a mean 5.4% (the mark was 5%, the signed mean is +3.7% and the worst 13%), CCSD(T)'s by 5.4% and the ZBL formula's by 9.7%. In its changes between pairs, of a mean 0.61 Å, r²SCAN is off by 21% (the mark was a third), with the right sign in 219 of the 222 over 0.1 Å.", "doubts": ["Some of these results are doubtful; see the notes after them."], "free_atoms_in_r²SCAN": {"Fe": {"spin": 4, "highest_filled_level_eV": -4.53}, "Te": {"spin": 2, "highest_filled_level_eV": -5.5}}, "energies_eV": [{"distance_Å": 0.3, "r²SCAN": 8463.0, "LDA": 8439.8, "PBE0": 8458.0, "ωB97M-V": 8463.0, "Hartree–Fock": 8476.2, "MP2": 8468.2, "CCSD(T)": 8469.6, "ZBL": 8630.8, "Kr–C": 8324.9, "Molière": 8749.6}, {"distance_Å": 0.35, "r²SCAN": 5718.6, "LDA": 5699.0, "PBE0": 5714.9, "ωB97M-V": 5719.4, "Hartree–Fock": 5730.3, "MP2": 5723.8, "CCSD(T)": 5724.7, "ZBL": 5806.4, "Kr–C": 5605.3, "Molière": 6150.9}, {"distance_Å": 0.4, "r²SCAN": 4001.1, "LDA": 3983.1, "PBE0": 3997.9, "ωB97M-V": 4002.1, "Hartree–Fock": 4014.4, "MP2": 4004.8, "CCSD(T)": 4006.7, "ZBL": 4041.5, "Kr–C": 3895.2, "Molière": 4461.5}, {"distance_Å": 0.45, "r²SCAN": 2887.7, "LDA": 2873.1, "PBE0": 2885.7, "ωB97M-V": 2889.1, "Hartree–Fock": 2900.6, "MP2": 2891.6, "CCSD(T)": 2893.5, "ZBL": 2891.0, "Kr–C": 2776.6, "Molière": 3309.4}, {"distance_Å": 0.5, "r²SCAN": 2081.2, "LDA": 2069.1, "PBE0": 2079.4, "ωB97M-V": 2082.6, "Hartree–Fock": 2091.9, "MP2": 2083.6, "CCSD(T)": 2085.4, "ZBL": 2114.5, "Kr–C": 2021.5, "Molière": 2495.5}, {"distance_Å": 0.6, "r²SCAN": 1111.8, "LDA": 1103.1, "PBE0": 1111.1, "ωB97M-V": 1113.5, "Hartree–Fock": 1121.5, "MP2": 1113.0, "CCSD(T)": 1115.2, "ZBL": 1191.7, "Kr–C": 1127.3, "Molière": 1469.3}, {"distance_Å": 0.7, "r²SCAN": 644.5, "LDA": 637.8, "PBE0": 644.5, "ωB97M-V": 646.5, "Hartree–Fock": 654.4, "MP2": 645.5, "CCSD(T)": 647.9, "ZBL": 707.8, "Kr–C": 662.6, "Molière": 893.3}, {"distance_Å": 0.8, "r²SCAN": 397.6, "LDA": 391.8, "PBE0": 397.8, "ωB97M-V": 399.5, "Hartree–Fock": 408.2, "MP2": 397.8, "CCSD(T)": 400.6, "ZBL": 437.0, "Kr–C": 404.9, "Molière": 555.1}, {"distance_Å": 0.9, "r²SCAN": 252.9, "LDA": 247.8, "PBE0": 253.2, "ωB97M-V": 254.5, "Hartree–Fock": 262.9, "MP2": 252.3, "CCSD(T)": 255.2, "ZBL": 278.1, "Kr–C": 254.7, "Molière": 350.6}, {"distance_Å": 1.0, "r²SCAN": 162.3, "LDA": 157.8, "PBE0": 162.6, "ωB97M-V": 163.4, "Hartree–Fock": 171.0, "MP2": 161.4, "CCSD(T)": 163.9, "ZBL": 181.5, "Kr–C": 163.8, "Molière": 224.3}, {"distance_Å": 1.1, "r²SCAN": 102.4, "LDA": 98.29, "PBE0": 103.2, "ωB97M-V": 104.0, "Hartree–Fock": 112.1, "MP2": 100.6, "CCSD(T)": 104.2, "ZBL": 121.0, "Kr–C": 107.0, "Molière": 144.9}, {"distance_Å": 1.2, "r²SCAN": 65.37, "LDA": 61.7, "PBE0": 66.22, "ωB97M-V": 66.82, "Hartree–Fock": 73.74, "MP2": 63.74, "CCSD(T)": 66.78, "ZBL": 82.25, "Kr–C": 70.86, "Molière": 94.42}, {"distance_Å": 1.3, "r²SCAN": 42.07, "LDA": 39.31, "PBE0": 42.85, "ωB97M-V": 43.45, "Hartree–Fock": 49.0, "MP2": 40.88, "CCSD(T)": 43.38, "ZBL": 56.88, "Kr–C": 47.38, "Molière": 61.95}, {"distance_Å": 1.4, "r²SCAN": 26.87, "LDA": 24.17, "PBE0": 27.53, "ωB97M-V": 28.01, "Hartree–Fock": 32.91, "MP2": 25.61, "CCSD(T)": 28.05, "ZBL": 39.96, "Kr–C": 31.94, "Molière": 40.89}, {"distance_Å": 1.5, "r²SCAN": 16.5, "LDA": 13.96, "PBE0": 16.93, "ωB97M-V": 17.42, "Hartree–Fock": 21.68, "MP2": 15.94, "CCSD(T)": 17.33, "ZBL": 28.48, "Kr–C": 21.66, "Molière": 27.12}, {"distance_Å": 1.6, "r²SCAN": 9.411, "LDA": 7.235, "PBE0": 9.777, "ωB97M-V": 10.22, "Hartree–Fock": 14.14, "MP2": 9.834, "CCSD(T)": 10.14, "ZBL": 20.57, "Kr–C": 14.78, "Molière": 18.07}, {"distance_Å": 1.8, "r²SCAN": 1.59, "LDA": -0.225, "PBE0": 2.007, "ωB97M-V": 2.397, "Hartree–Fock": 5.637, "MP2": 2.312, "CCSD(T)": 2.324, "ZBL": 11.12, "Kr–C": 6.962, "Molière": 8.117}, {"distance_Å": 2.0, "r²SCAN": -1.641, "LDA": -3.148, "PBE0": -1.17, "ωB97M-V": -0.787, "Hartree–Fock": 1.8, "MP2": -0.752, "CCSD(T)": -0.853, "ZBL": 6.25, "Kr–C": 3.325, "Molière": 3.691}, {"distance_Å": 2.2, "r²SCAN": -2.737, "LDA": -3.996, "PBE0": -2.264, "ωB97M-V": -1.827, "Hartree–Fock": 0.2, "MP2": -1.709, "CCSD(T)": -1.854, "ZBL": 3.624, "Kr–C": 1.605, "Molière": 1.695}], "closest_approach": {"about": "The turning point of a head-on collision with that energy in the centre-of-mass frame, by interpolating each method's energies.", "values": [{"energy_eV": 1, "distance_Å": {"r²SCAN": 1.826, "LDA": 1.751, "PBE0": 1.846, "ωB97M-V": 1.865, "Hartree–Fock": 2.068, "MP2": 1.863, "CCSD(T)": 1.861, "ZBL": 2.708, "Kr–C": 2.331, "Molière": 2.337}, "formulas'_errors_in_%_of_r²SCAN's_distance": {"ZBL": 48.3, "Kr–C": 27.7, "Molière": 28.0}, "of_the_methods_but_Hartree–Fock": {"spread_in_%_of_r²SCAN's_distance": 6.2, "against_ZBL": "all stop the atoms closer together"}}, {"energy_eV": 3, "distance_Å": {"r²SCAN": 1.748, "LDA": 1.691, "PBE0": 1.762, "ωB97M-V": 1.776, "Hartree–Fock": 1.921, "MP2": 1.772, "CCSD(T)": 1.773, "ZBL": 2.272, "Kr–C": 2.028, "Molière": 2.053}, "formulas'_errors_in_%_of_r²SCAN's_distance": {"ZBL": 30.0, "Kr–C": 16.0, "Molière": 17.5}, "of_the_methods_but_Hartree–Fock": {"spread_in_%_of_r²SCAN's_distance": 4.9, "against_ZBL": "all stop the atoms closer together"}}, {"energy_eV": 10, "distance_Å": {"r²SCAN": 1.59, "LDA": 1.554, "PBE0": 1.596, "ωB97M-V": 1.604, "Hartree–Fock": 1.678, "MP2": 1.597, "CCSD(T)": 1.602, "ZBL": 1.836, "Kr–C": 1.703, "Molière": 1.748}, "formulas'_errors_in_%_of_r²SCAN's_distance": {"ZBL": 15.5, "Kr–C": 7.1, "Molière": 9.9}, "of_the_methods_but_Hartree–Fock": {"spread_in_%_of_r²SCAN's_distance": 3.1, "against_ZBL": "all stop the atoms closer together"}}, {"energy_eV": 30, "distance_Å": {"r²SCAN": 1.376, "LDA": 1.357, "PBE0": 1.381, "ωB97M-V": 1.385, "Hartree–Fock": 1.423, "MP2": 1.366, "CCSD(T)": 1.385, "ZBL": 1.484, "Kr–C": 1.416, "Molière": 1.475}, "formulas'_errors_in_%_of_r²SCAN's_distance": {"ZBL": 7.9, "Kr–C": 2.9, "Molière": 7.2}, "of_the_methods_but_Hartree–Fock": {"spread_in_%_of_r²SCAN's_distance": 2.1, "against_ZBL": "all stop the atoms closer together"}}, {"energy_eV": 100, "distance_Å": {"r²SCAN": 1.105, "LDA": 1.096, "PBE0": 1.107, "ωB97M-V": 1.109, "Hartree–Fock": 1.127, "MP2": 1.101, "CCSD(T)": 1.109, "ZBL": 1.149, "Kr–C": 1.116, "Molière": 1.186}, "formulas'_errors_in_%_of_r²SCAN's_distance": {"ZBL": 3.9, "Kr–C": 1.0, "Molière": 7.4}, "of_the_methods_but_Hartree–Fock": {"spread_in_%_of_r²SCAN's_distance": 1.2, "against_ZBL": "all stop the atoms closer together"}}, {"energy_eV": 300, "distance_Å": {"r²SCAN": 0.862, "LDA": 0.858, "PBE0": 0.862, "ωB97M-V": 0.863, "Hartree–Fock": 0.87, "MP2": 0.862, "CCSD(T)": 0.864, "ZBL": 0.883, "Kr–C": 0.864, "Molière": 0.935}, "formulas'_errors_in_%_of_r²SCAN's_distance": {"ZBL": 2.4, "Kr–C": 0.3, "Molière": 8.4}, "of_the_methods_but_Hartree–Fock": {"spread_in_%_of_r²SCAN's_distance": 0.7, "against_ZBL": "all stop the atoms closer together"}}, {"energy_eV": 1000, "distance_Å": {"r²SCAN": 0.618, "LDA": 0.617, "PBE0": 0.618, "ωB97M-V": 0.619, "Hartree–Fock": 0.62, "MP2": 0.619, "CCSD(T)": 0.619, "ZBL": 0.633, "Kr–C": 0.622, "Molière": 0.677}, "formulas'_errors_in_%_of_r²SCAN's_distance": {"ZBL": 2.3, "Kr–C": 0.5, "Molière": 9.4}, "of_the_methods_but_Hartree–Fock": {"spread_in_%_of_r²SCAN's_distance": 0.3, "against_ZBL": "all stop the atoms closer together"}}, {"energy_eV": 3000, "distance_Å": {"r²SCAN": 0.4441, "LDA": 0.4434, "PBE0": 0.444, "ωB97M-V": 0.4442, "Hartree–Fock": 0.4448, "MP2": 0.4443, "CCSD(T)": 0.4444, "ZBL": 0.4443, "Kr–C": 0.4383, "Molière": 0.4671}, "formulas'_errors_in_%_of_r²SCAN's_distance": {"ZBL": 0.0, "Kr–C": -1.3, "Molière": 5.2}, "of_the_methods_but_Hartree–Fock": {"spread_in_%_of_r²SCAN's_distance": 0.2, "against_ZBL": "they disagree on the sign"}}]}, "momentum_transfer_cross_section": {"about": "The classical scattering integral of 1 − cos θ over the impact area, at that energy in the centre-of-mass frame, by our own quadrature. A calculated curve counts only where it's positive, so the pair's attraction is left out. The nuclear stopping is the energy that the moving atom loses to one at rest, integrated over the impact area, and so is that area times half its loss in a head-on collision. It's for the elements' mean masses, and leaves out electronic stopping.", "values": [{"energy_eV": 100, "area_Å²": {"r²SCAN": 4.45, "LDA": 4.37, "PBE0": 4.47, "ωB97M-V": 4.48, "Hartree–Fock": 4.64, "MP2": 4.39, "CCSD(T)": 4.48, "ZBL": 4.84, "Kr–C": 4.53, "Molière": 5.05}, "formulas'_errors_in_%_of_r²SCAN's_area": {"ZBL": 8.8, "Kr–C": 2.0, "Molière": 13.6}, "nuclear_stopping": {"Fe on Te": {"energy_in_the_laboratory_eV": 144, "eV_Å²": {"r²SCAN": 271.0, "ZBL": 295.0}}, "Te on Fe": {"energy_in_the_laboratory_eV": 328, "eV_Å²": {"r²SCAN": 619.0, "ZBL": 673.0}}}}, {"energy_eV": 300, "area_Å²": {"r²SCAN": 2.8, "LDA": 2.78, "PBE0": 2.81, "ωB97M-V": 2.81, "Hartree–Fock": 2.86, "MP2": 2.79, "CCSD(T)": 2.82, "ZBL": 2.93, "Kr–C": 2.8, "Molière": 3.24}, "formulas'_errors_in_%_of_r²SCAN's_area": {"ZBL": 4.4, "Kr–C": -0.1, "Molière": 15.4}, "nuclear_stopping": {"Fe on Te": {"energy_in_the_laboratory_eV": 431, "eV_Å²": {"r²SCAN": 512.0, "ZBL": 535.0}}, "Te on Fe": {"energy_in_the_laboratory_eV": 985, "eV_Å²": {"r²SCAN": 1170.0, "ZBL": 1220.0}}}}, {"energy_eV": 1000, "area_Å²": {"r²SCAN": 1.49, "LDA": 1.49, "PBE0": 1.49, "ωB97M-V": 1.5, "Hartree–Fock": 1.51, "MP2": 1.5, "CCSD(T)": 1.5, "ZBL": 1.56, "Kr–C": 1.51, "Molière": 1.79}, "formulas'_errors_in_%_of_r²SCAN's_area": {"ZBL": 4.6, "Kr–C": 0.9, "Molière": 19.7}, "nuclear_stopping": {"Fe on Te": {"energy_in_the_laboratory_eV": 1438, "eV_Å²": {"r²SCAN": 910.0, "ZBL": 952.0}}, "Te on Fe": {"energy_in_the_laboratory_eV": 3285, "eV_Å²": {"r²SCAN": 2080.0, "ZBL": 2170.0}}}}, {"energy_eV": 3000, "area_Å²": {"r²SCAN": 0.791, "LDA": 0.788, "PBE0": 0.791, "ωB97M-V": 0.791, "Hartree–Fock": 0.793, "MP2": 0.792, "CCSD(T)": 0.792, "ZBL": 0.805, "Kr–C": 0.782, "Molière": 0.912}, "formulas'_errors_in_%_of_r²SCAN's_area": {"ZBL": 1.8, "Kr–C": -1.2, "Molière": 15.3}, "nuclear_stopping": {"Fe on Te": {"energy_in_the_laboratory_eV": 4313, "eV_Å²": {"r²SCAN": 1450.0, "ZBL": 1470.0}}, "Te on Fe": {"energy_in_the_laboratory_eV": 9855, "eV_Å²": {"r²SCAN": 3300.0, "ZBL": 3360.0}}}}]}, "electronic_states": {"about": "In r²SCAN. The screening is the energy as a share of the bare nuclei's repulsion. The spin is the excess of electrons with one spin over those with the other, or 2S. Where S² is well over S(S + 1), the determinant mixes several spin states, and its spin needn't be the true ground state's. Other methods' spins are given where their lowest configuration's differs. A dipole is positive if the second atom's end is. The next configuration's energy is over the lowest's, and is given only where one that was run lies within 1 eV. It has to differ in its numbers of σ, π, δ or φ electrons, or of doubly filled orbitals.", "values": [{"distance_Å": 0.3, "screening": 0.13, "electrons": "30 σ, 32 π, 12 δ, 4 φ", "spin": 0, "S²": 0.0, "highest_filled_level_eV": -4.22, "dipole_D": 2.05, "starts_tried": 16}, {"distance_Å": 0.35, "screening": 0.103, "electrons": "30 σ, 34 π, 12 δ, 2 φ", "spin": 4, "S²": 6.08, "highest_filled_level_eV": -2.99, "dipole_D": 0.89, "next_configuration_eV": 0.28, "starts_tried": 29}, {"distance_Å": 0.4, "screening": 0.0822, "electrons": "30 σ, 36 π, 12 δ", "spin": 0, "S²": 0.0, "highest_filled_level_eV": -5.69, "dipole_D": 1.83, "starts_tried": 13}, {"distance_Å": 0.45, "screening": 0.0667, "electrons": "31 σ, 35 π, 12 δ", "spin": 2, "S²": 2.01, "highest_filled_level_eV": -6.4, "dipole_D": -0.4, "next_configuration_eV": 0.77, "starts_tried": 14}, {"distance_Å": 0.5, "screening": 0.0535, "electrons": "32 σ, 34 π, 12 δ", "spin": 2, "S²": 2.01, "highest_filled_level_eV": -5.46, "dipole_D": 0.09, "next_configuration_eV": 0.71, "starts_tried": 11}, {"distance_Å": 0.6, "screening": 0.0343, "electrons": "32 σ, 34 π, 12 δ", "spin": 2, "S²": 2.01, "highest_filled_level_eV": -5.28, "dipole_D": -0.13, "next_configuration_eV": 0.99, "starts_tried": 11}, {"distance_Å": 0.7, "screening": 0.0232, "electrons": "31 σ, 35 π, 12 δ", "spin": 2, "S²": 2.01, "highest_filled_level_eV": -4.74, "dipole_D": -1.83, "next_configuration_eV": 0.42, "starts_tried": 11}, {"distance_Å": 0.8, "screening": 0.0163, "electrons": "30 σ, 36 π, 12 δ", "spin": 0, "S²": 0.0, "highest_filled_level_eV": -5.23, "dipole_D": -3.96, "next_configuration_eV": 0.78, "starts_tried": 8}, {"distance_Å": 0.9, "screening": 0.0117, "electrons": "30 σ, 36 π, 12 δ", "spin": 0, "S²": 0.0, "highest_filled_level_eV": -6.28, "dipole_D": -2.39, "starts_tried": 8}, {"distance_Å": 1.0, "screening": 0.00833, "electrons": "31 σ, 35 π, 12 δ", "spin": 2, "S²": 2.01, "highest_filled_level_eV": -5.27, "dipole_D": -0.55, "spin_in_other_methods": {"PBE0": 0, "ωB97M-V": 0, "Hartree–Fock": 0, "MP2": 0, "CCSD(T)": 0}, "next_configuration_eV": 0.11, "starts_tried": 18}, {"distance_Å": 1.1, "screening": 0.00579, "electrons": "32 σ, 34 π, 12 δ", "spin": 2, "S²": 2.04, "highest_filled_level_eV": -5.33, "dipole_D": -0.38, "spin_in_other_methods": {"MP2": 0}, "next_configuration_eV": 0.84, "starts_tried": 19}, {"distance_Å": 1.2, "screening": 0.00403, "electrons": "32 σ, 34 π, 12 δ", "spin": 2, "S²": 2.04, "highest_filled_level_eV": -4.81, "dipole_D": -0.23, "spin_in_other_methods": {"Hartree–Fock": 4, "MP2": 0}, "next_configuration_eV": 0.87, "starts_tried": 52}, {"distance_Å": 1.3, "screening": 0.00281, "electrons": "33 σ, 34 π, 11 δ", "spin": 4, "S²": 6.01, "highest_filled_level_eV": -5.38, "dipole_D": -0.07, "spin_in_other_methods": {"MP2": 0}, "next_configuration_eV": 0.76, "starts_tried": 40}, {"distance_Å": 1.4, "screening": 0.00193, "electrons": "33 σ, 34 π, 11 δ", "spin": 4, "S²": 6.01, "highest_filled_level_eV": -5.01, "dipole_D": -0.58, "spin_in_other_methods": {"LDA": 0, "MP2": 0}, "next_configuration_eV": 0.18, "starts_tried": 50}, {"distance_Å": 1.5, "screening": 0.00127, "electrons": "34 σ, 33 π, 11 δ", "spin": 2, "S²": 2.07, "highest_filled_level_eV": -4.83, "dipole_D": -1.22, "spin_in_other_methods": {"PBE0": 4, "ωB97M-V": 4, "Hartree–Fock": 4, "MP2": 0, "CCSD(T)": 4}, "next_configuration_eV": 0.06, "starts_tried": 48}, {"distance_Å": 1.6, "screening": 0.000773, "electrons": "34 σ, 34 π, 10 δ", "spin": 4, "S²": 6.03, "highest_filled_level_eV": -5.31, "dipole_D": -2.0, "next_configuration_eV": 0.18, "starts_tried": 50}, {"distance_Å": 1.8, "screening": 0.000147, "electrons": "34 σ, 34 π, 10 δ", "spin": 4, "S²": 6.04, "highest_filled_level_eV": -5.16, "dipole_D": -2.68, "next_configuration_eV": 0.21, "starts_tried": 49}, {"distance_Å": 2.0, "screening": -0.000169, "electrons": "34 σ, 34 π, 10 δ", "spin": 4, "S²": 6.05, "highest_filled_level_eV": -5.04, "dipole_D": -3.39, "next_configuration_eV": 0.13, "starts_tried": 45}, {"distance_Å": 2.2, "screening": -0.000309, "electrons": "33 σ, 34 π, 11 δ", "spin": 4, "S²": 6.06, "highest_filled_level_eV": -5.01, "dipole_D": -4.09, "next_configuration_eV": 0.23, "starts_tried": 57}]}, "convergence_with_the_basis": [{"distance_Å": 0.45, "r²SCAN_eV": {"double_zeta": 2934.8, "triple_zeta": 2887.7, "quadruple_zeta": 2878.6}, "triple_over_quadruple_in_%": 0.3}, {"distance_Å": 0.9, "r²SCAN_eV": {"double_zeta": 257.3, "triple_zeta": 252.9, "quadruple_zeta": 252.2}, "triple_over_quadruple_in_%": 0.3}, {"distance_Å": 1.4, "r²SCAN_eV": {"double_zeta": 27.26, "triple_zeta": 26.87, "quadruple_zeta": 26.78}, "triple_over_quadruple_in_%": 0.4}, {"distance_Å": 1.8, "r²SCAN_eV": {"double_zeta": 1.656, "triple_zeta": 1.59, "quadruple_zeta": 1.577}, "triple_over_quadruple_in_%": 0.8}], "against_VASP": {"about": "How close VASP's PAW files can come. These are other runs than those above: r²SCAN without spin and with Fermi smearing of 0.3 eV, for the pair and its atoms, so that both codes treat spin and occupations alike. The values are free energies. VASP had its PBE-made files, a cubic box of 11 Å and the stated cutoff. Its error is against PySCF with all electrons, and includes those of its frozen cores, its overlapping spheres, its cutoff and its box, and that of PySCF's basis. The box's reached 3.5% in tests with Cs, at 3 eV. VASP's error is given as a percentage only where the all-electron repulsion is over 3 eV. A null is a run that didn't converge or finish, as VASP's may not where its spheres overlap far.", "values": [{"distance_Å": 1.0, "all_electrons_eV": 159.1, "VASP_eV": {"Fe and Te at 400 eV": 27.09, "Fe_pv and Te at 400 eV": 26.78, "Fe_sv_GW and Te_sv_GW at 900 eV": 156.8}, "error_in_%": {"Fe and Te at 400 eV": -83.0, "Fe_pv and Te at 400 eV": -83.2, "Fe_sv_GW and Te_sv_GW at 900 eV": -1.4}}, {"distance_Å": 1.1, "all_electrons_eV": 99.5, "VASP_eV": {"Fe and Te at 400 eV": 23.32, "Fe_pv and Te at 400 eV": 22.99, "Fe_sv_GW and Te_sv_GW at 900 eV": 98.33}, "error_in_%": {"Fe and Te at 400 eV": -76.6, "Fe_pv and Te at 400 eV": -76.9, "Fe_sv_GW and Te_sv_GW at 900 eV": -1.2}}, {"distance_Å": 1.2, "all_electrons_eV": 62.44, "VASP_eV": {"Fe and Te at 400 eV": 21.07, "Fe_pv and Te at 400 eV": 21.79, "Fe_sv_GW and Te_sv_GW at 900 eV": 63.26}, "error_in_%": {"Fe and Te at 400 eV": -66.3, "Fe_pv and Te at 400 eV": -65.1, "Fe_sv_GW and Te_sv_GW at 900 eV": 1.3}}, {"distance_Å": 1.3, "all_electrons_eV": 39.53, "VASP_eV": {"Fe and Te at 400 eV": 18.33, "Fe_pv and Te at 400 eV": 19.75, "Fe_sv_GW and Te_sv_GW at 900 eV": 40.12}, "error_in_%": {"Fe and Te at 400 eV": -53.6, "Fe_pv and Te at 400 eV": -50.0, "Fe_sv_GW and Te_sv_GW at 900 eV": 1.5}}, {"distance_Å": 1.4, "all_electrons_eV": 24.1, "VASP_eV": {"Fe and Te at 400 eV": 14.15, "Fe_pv and Te at 400 eV": 15.62, "Fe_sv_GW and Te_sv_GW at 900 eV": 24.32}, "error_in_%": {"Fe and Te at 400 eV": -41.3, "Fe_pv and Te at 400 eV": -35.2, "Fe_sv_GW and Te_sv_GW at 900 eV": 0.9}}, {"distance_Å": 1.5, "all_electrons_eV": 13.76, "VASP_eV": {"Fe and Te at 400 eV": 9.454, "Fe_pv and Te at 400 eV": 10.59, "Fe_sv_GW and Te_sv_GW at 900 eV": 13.79}, "error_in_%": {"Fe and Te at 400 eV": -31.3, "Fe_pv and Te at 400 eV": -23.0, "Fe_sv_GW and Te_sv_GW at 900 eV": 0.2}}, {"distance_Å": 1.6, "all_electrons_eV": 6.979, "VASP_eV": {"Fe and Te at 400 eV": 5.231, "Fe_pv and Te at 400 eV": 5.936, "Fe_sv_GW and Te_sv_GW at 900 eV": 6.938}, "error_in_%": {"Fe and Te at 400 eV": -25.0, "Fe_pv and Te at 400 eV": -14.9, "Fe_sv_GW and Te_sv_GW at 900 eV": -0.6}}, {"distance_Å": 1.8, "all_electrons_eV": -0.273, "VASP_eV": {"Fe and Te at 400 eV": -0.548, "Fe_pv and Te at 400 eV": -0.415, "Fe_sv_GW and Te_sv_GW at 900 eV": -0.311}}, {"distance_Å": 2.0, "all_electrons_eV": -3.091, "VASP_eV": {"Fe and Te at 400 eV": -3.155, "Fe_pv and Te at 400 eV": -3.141, "Fe_sv_GW and Te_sv_GW at 900 eV": -3.111}}, {"distance_Å": 2.2, "all_electrons_eV": -3.893, "VASP_eV": {"Fe and Te at 400 eV": -3.903, "Fe_pv and Te at 400 eV": -3.903, "Fe_sv_GW and Te_sv_GW at 900 eV": -3.901}}]}, "notes_on_the_results": {"doubts": ["At 1.1, 1.2 Å a coupled-cluster amplitude is over 0.25, so one determinant describes the pair poorly, and MP2 and CCSD(T) are less sure there."]}, "run_times": ["a free atom's levels in PySCF, in r²SCAN and then Hartree–Fock, to choose its frozen core, 2 runs (1 atoms): 5 to 9 s each on 16 vCPUs (AMD EPYC).", "all-electron runs of a free atom in PySCF: a search of its configurations in r²SCAN, and then LDA, PBE0, ωB97M-V, Hartree–Fock, MP2 and CCSD(T), 2 runs (1 atoms): 110 to 182 s each on 16 vCPUs (AMD EPYC, Intel Xeon).", "all-electron runs of the pair at each distance in PySCF: a search of its configurations in r²SCAN, and then LDA, PBE0, ωB97M-V, Hartree–Fock, MP2 and CCSD(T) (2 atoms): 9,988 s on 32 vCPUs (AMD EPYC).", "a search of the pair's configurations, in all-electron Hartree–Fock in PySCF (2 atoms): 4,103 s on 16 vCPUs (AMD EPYC).", "all-electron runs of a free atom in PySCF, from each high-spin filling of its s and d orbitals: r²SCAN, LDA, PBE0, ωB97M-V, Hartree–Fock, MP2 and CCSD(T) (1 atoms): 98 s on 16 vCPUs (AMD EPYC).", "all-electron r²SCAN single points without spin in PySCF, of the pair and its atoms (2 atoms): 231 s on 16 vCPUs (AMD EPYC)."]}